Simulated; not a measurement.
{"material": "amorphous Si₃₄Ge₂₇Te₃₉", "family": "selector and phase-change alloys", "design": {"base": "Te", "second": "Ge", "second_percent": 27, "third": "Si", "third_percent": 34, "fourth": null, "fourth_percent": 0}, "nominal_atomic_percent": {"Ge": 27.0, "Si": 34.0, "Te": 39.0}, "method": "One cell of this glass, which learned potentials quenched from the melt and DFT then relaxed. One cell's values scatter about the glass's. The melts were cooled under a load, which was chosen to bring six trial glasses near their measured densities. So fast a quench leaves more disorder than a real glass has, and the composition may really crystallise or unmix. The cells were relaxed in r²SCAN+rVV10 at one k-point, without spin, first by VASP and then more tightly by our DFT code, which moved this cell's atoms by up to 0.14 Å. The density, the neighbours, the spectrum and HSE06's levels are our DFT code's, of the cells as it left them. The moduli, the formation energy and any dielectric constant are VASP's, of the cells as VASP had left them. A cell counts as relaxed if no force is over 0.15 eV/Å. A learned potential proposes how the ions follow a strain or a field, and directions in which it slides are pinned. That can leave one cell's modulus a fifth too high. The moduli are Voigt's averages, an upper bound. Neighbours are counted within 0.4 Å of the sum of their covalent radii but not across four-membered rings, and their means are over the atoms. The mean bond length averages each kind of bond's median. The formation energy is from the elements' crystals and molecules, whose runs had their own cutoff and k-meshes, with no correction. The electrons' responses are plain r²SCAN's. The spectrum is our DFT code's, of independent electrons on a 2×2×2 mesh, with the empty bands raised by HSE06's shift. Tauc's line is fitted where α is 100,000 to 400,000 per cm. The index is at 1550 nm, from that spectrum alone. The index leaves out the defects' absorption, below the Tauc gap or under 0.25 eV in r²SCAN. From that cut up to the foot of the range of Tauc's fit, or to 0.2 eV above the cut if that is higher, ε₂ is capped by a curve of Tauc's form, (1 − cut/E)², which is scaled to meet the spectrum there, so that ε₂ falls to zero with no step. That shape is a choice. The cut, and the share of ε₂ that the cap keeps, are the whole glass's. A nearly gapless cell's index can be a fifth from the others'. In plain r²SCAN this cell's gap is 0.32 eV at Γ, but 0.11 eV on the spectrum's mesh, so a gap at Γ overstates its band gap.", "check_against_measurements": {"summary": "Against measurements on chalcogenide films and glasses, this method's mean error, and its root-mean-square error in a change, were: density 3% low and 4% (32 cases, and 1 with no value); Young's modulus 14% low and 20% (32 cases); index 7% high and 11% (18 cases); dielectric constant κ 4% high and 24% (8 cases, and 2 with no value); Tauc gap 22% low and 29% (27 cases). Over amorphous materials of all sorts, they were 1% high and 2% for 50 bond lengths, and 1% high and 13% for 53 coordination numbers. Between like materials the Tauc gap did no better than predicting no change. There were too few cases to judge dielectric constant κ. No formation energy or thermal conductivity was compared. The check didn't have the cap on the spectrum, or our DFT code's relaxation, spectra and levels, so the errors with those are untested.", "properties": {"density": {"bar": "met", "least_change_taken_as_resolved": "10%"}, "Young's modulus": {"bar": "missed, with an error in a change of 20%, against a bar of 13% and 44% for predicting no change", "least_change_taken_as_resolved": "22%"}, "refractive index": {"bar": "missed, with an error in a change of 11%, against a bar of 3.5% and 22% for predicting no change", "least_change_taken_as_resolved": "13%"}, "mean bond length": {"bar": "missed, with an error in a change of 2.7% among films, against a bar of 2% and 22% for predicting no change", "least_change_taken_as_resolved": "4%"}, "mean coordination number": {"bar": "missed, with an error in a change of 13% (15% among films), against a bar of 10% and 69% for predicting no change", "least_change_taken_as_resolved": "17%"}}, "failed": {"Tauc gap, between like materials": "an error in a change of 29%, against a bar of 9% and 24% for predicting no change"}}, "atoms_in_the_cell": {"Ge": 27, "Si": 34, "Te": 39}, "density_g_per_cm3": 4.576, "youngs_modulus_gpa": null, "mean_coordination": 3.18, "mean_bond_length_angstrom": 2.517, "formation_energy_ev_per_atom": 0.079, "refractive_index": 3.823, "tauc_gap_ev": 0.755, "bulk_modulus_gpa": null, "shear_modulus_gpa": null, "hse06_gap_between_levels_at_gamma_ev": 0.469, "failures": ["It gave no response to a field. As VASP had left it, its ε∞ was very uneven or far too large, as a level in the gap can make it, and is left out."], "structure_from_the_learned_potential": {"cubic_cell_side_angstrom": 14.162, "positions_angstrom": {"Ge": [[2.019, 4.546, 4.433], [9.961, 5.261, 10.096], [4.721, 6.65, 2.714], [7.902, 11.7, 13.678], [12.825, 7.125, 8.221], [4.089, 10.632, 4.424], [0.148, 5.962, 9.791], [3.115, 3.026, 8.978], [8.718, 1.085, 10.899], [13.493, 2.047, 10.327], [0.434, 11.787, 10.68], [11.157, 9.059, 11.272], [11.288, 1.964, 0.29], [0.159, 7.646, 6.286], [11.59, 4.021, 6.937], [8.433, 12.513, 5.361], [4.976, 8.398, 12.225], [10.809, 13.252, 5.513], [3.912, 10.786, 12.385], [1.91, 13.453, 9.678], [1.745, 1.605, 10.414], [8.252, 6.361, 0.52], [4.96, 4.317, 10.288], [6.972, 0.358, 5.367], [11.826, 4.495, 4.576], [12.816, 2.346, 3.79], [4.773, 0.032, 12.907]], "Si": [[13.37, 4.325, 11.285], [8.907, 8.963, 10.402], [9.176, 3.061, 9.554], [9.157, 7.4, 7.064], [13.398, 1.137, 8.071], [3.674, 1.777, 6.951], [1.277, 8.479, 12.831], [7.559, 8.877, 3.706], [11.567, 7.379, 12.92], [12.458, 9.217, 9.274], [11.296, 0.32, 7.528], [12.321, 12.634, 11.021], [4.874, 2.875, 3.241], [11.295, 5.16, 12.082], [1.374, 4.547, 8.299], [9.451, 7.806, 4.738], [13.863, 3.266, 7.216], [14.159, 11.735, 6.212], [0.528, 9.746, 9.393], [10.928, 12.814, 9.121], [10.817, 5.979, 7.97], [0.775, 11.929, 4.003], [1.053, 9.858, 7.084], [11.89, 11.199, 5.955], [0.829, 13.637, 7.472], [9.188, 9.502, 8.125], [8.117, 6.752, 10.306], [1.886, 0.786, 5.815], [2.375, 2.248, 12.579], [11.15, 10.716, 8.076], [1.427, 7.901, 10.556], [11.71, 0.179, 3.566], [10.03, 2.282, 7.497], [0.618, 2.652, 5.16]], "Te": [[4.315, 12.668, 10.409], [13.812, 6.159, 3.988], [6.951, 6.515, 8.054], [7.83, 0.358, 13.202], [11.22, 11.208, 12.768], [9.675, 3.842, 13.523], [8.474, 2.481, 5.531], [8.05, 11.296, 3.088], [7.295, 10.796, 7.041], [1.129, 4.424, 12.928], [6.75, 2.424, 9.405], [9.822, 0.59, 1.981], [4.746, 3.653, 5.658], [6.796, 6.098, 12.323], [5.982, 0.619, 2.954], [1.773, 9.776, 3.197], [2.409, 6.33, 6.82], [13.432, 3.001, 1.389], [13.122, 12.616, 2.348], [9.995, 8.325, 0.444], [7.112, 10.419, 11.375], [11.625, 9.186, 4.394], [13.63, 7.621, 0.161], [4.707, 3.104, 12.694], [12.731, 0.561, 12.4], [8.449, 13.176, 9.375], [3.456, 10.382, 7.042], [3.835, 7.615, 9.936], [2.744, 13.49, 3.923], [2.639, 3.117, 2.153], [6.437, 4.573, 2.335], [6.511, 8.336, 1.42], [3.201, 7.635, 14.139], [5.24, 13.958, 7.205], [5.543, 8.055, 4.992], [2.29, 0.369, 0.029], [9.673, 5.571, 3.561], [5.164, 11.878, 0.301], [1.26, 11.1, 13.117]]}}, "structure_relaxed_by_dft": {"cubic_cell_side_angstrom": 14.201, "positions_angstrom": {"Ge": [[1.955, 4.629, 4.546], [10.005, 5.29, 10.073], [4.785, 6.614, 2.696], [7.938, 11.764, 13.637], [12.904, 7.165, 8.238], [4.132, 10.754, 4.409], [0.098, 5.954, 9.858], [3.082, 3.053, 9.017], [8.579, 1.127, 10.831], [13.55, 2.034, 10.413], [0.418, 11.822, 10.713], [11.235, 9.073, 11.249], [11.328, 1.944, 0.275], [0.291, 7.66, 6.371], [11.616, 4.045, 6.903], [8.47, 12.585, 5.355], [4.932, 8.274, 12.58], [10.834, 13.317, 5.524], [3.884, 10.72, 12.464], [1.919, 13.468, 9.735], [1.778, 1.601, 10.472], [8.16, 6.39, 0.43], [4.956, 4.356, 10.27], [6.98, 0.386, 5.377], [11.877, 4.451, 4.533], [12.85, 2.258, 3.795], [4.742, 14.16, 12.72]], "Si": [[13.358, 4.302, 11.363], [8.964, 9.016, 10.405], [9.191, 3.082, 9.548], [9.238, 7.441, 7.058], [13.426, 1.171, 8.143], [3.663, 1.841, 6.98], [1.188, 8.44, 12.947], [7.597, 8.911, 3.718], [11.543, 7.394, 12.918], [12.563, 9.267, 9.28], [11.33, 0.348, 7.548], [12.336, 12.672, 11.081], [4.875, 2.955, 3.284], [11.275, 5.175, 12.105], [1.354, 4.579, 8.342], [9.53, 7.859, 4.748], [13.887, 3.297, 7.231], [0.012, 11.771, 6.291], [0.596, 9.772, 9.465], [10.983, 12.872, 9.151], [10.897, 6.015, 7.964], [0.776, 11.973, 4.075], [1.103, 9.895, 7.152], [11.941, 11.258, 5.974], [0.811, 13.691, 7.541], [9.258, 9.546, 8.121], [8.175, 6.798, 10.281], [1.864, 0.827, 5.873], [2.388, 2.269, 12.644], [11.223, 10.766, 8.098], [1.376, 7.879, 10.663], [11.749, 0.096, 3.534], [10.06, 2.303, 7.494], [0.588, 2.67, 5.168]], "Te": [[4.23, 12.339, 10.275], [13.877, 6.148, 4.009], [7.003, 6.591, 8.016], [7.841, 0.389, 13.173], [11.241, 11.2, 12.807], [9.686, 3.834, 13.576], [8.525, 2.512, 5.522], [8.124, 11.323, 3.076], [7.365, 10.8, 6.989], [1.07, 4.421, 13.018], [6.74, 2.466, 9.286], [9.893, 0.449, 1.878], [4.826, 3.688, 5.716], [6.83, 5.993, 12.248], [5.945, 0.653, 2.98], [1.814, 9.834, 3.257], [2.509, 6.45, 7.071], [13.565, 2.742, 1.363], [13.151, 12.514, 2.393], [9.839, 8.417, 0.242], [7.128, 10.373, 11.454], [11.698, 9.23, 4.427], [13.518, 7.668, 0.229], [4.689, 3.239, 12.723], [12.864, 0.506, 12.512], [8.5, 13.182, 9.397], [3.497, 10.503, 7.049], [3.819, 7.565, 10.232], [2.691, 13.608, 3.953], [2.688, 3.536, 2.161], [6.557, 4.568, 2.388], [6.482, 8.38, 1.438], [3.004, 7.451, 0.138], [5.221, 14.026, 7.22], [5.504, 8.159, 4.944], [2.447, 0.371, 0.034], [9.926, 5.738, 3.378], [5.195, 11.999, 0.211], [1.218, 11.071, 13.155]]}}, "structure_as_vasp_had_left_it": {"cubic_cell_side_angstrom": 14.212, "positions_angstrom": {"Ge": [[1.875, 4.59, 4.557], [10.022, 5.302, 10.076], [4.802, 6.619, 2.69], [7.967, 11.805, 13.666], [12.926, 7.196, 8.203], [4.134, 10.775, 4.409], [0.076, 5.967, 9.845], [3.077, 3.066, 9.02], [8.581, 1.13, 10.836], [13.567, 2.033, 10.43], [0.41, 11.835, 10.737], [11.255, 9.078, 11.26], [11.331, 1.95, 0.276], [0.282, 7.719, 6.309], [11.615, 4.051, 6.907], [8.478, 12.594, 5.373], [4.935, 8.257, 12.511], [10.847, 13.316, 5.535], [3.897, 10.727, 12.477], [1.922, 13.474, 9.75], [1.789, 1.602, 10.488], [8.187, 6.387, 0.444], [4.956, 4.376, 10.26], [6.986, 0.386, 5.393], [11.861, 4.42, 4.526], [12.83, 2.229, 3.787], [4.745, 14.181, 12.723]], "Si": [[13.366, 4.306, 11.364], [8.98, 9.024, 10.415], [9.205, 3.087, 9.557], [9.246, 7.452, 7.067], [13.432, 1.166, 8.162], [3.665, 1.852, 6.981], [1.207, 8.455, 12.95], [7.609, 8.92, 3.729], [11.57, 7.395, 12.93], [12.577, 9.282, 9.285], [11.339, 0.347, 7.56], [12.34, 12.687, 11.092], [4.887, 2.962, 3.304], [11.29, 5.179, 12.113], [1.34, 4.584, 8.335], [9.539, 7.865, 4.76], [13.882, 3.29, 7.243], [0.022, 11.774, 6.317], [0.596, 9.79, 9.484], [10.985, 12.883, 9.163], [10.913, 6.036, 7.963], [0.769, 11.976, 4.097], [1.125, 9.907, 7.187], [11.963, 11.256, 5.994], [0.811, 13.703, 7.556], [9.269, 9.555, 8.132], [8.188, 6.809, 10.284], [1.87, 0.818, 5.887], [2.394, 2.288, 12.661], [11.23, 10.778, 8.112], [1.359, 7.886, 10.664], [11.743, 0.068, 3.525], [10.068, 2.301, 7.505], [0.55, 2.628, 5.184]], "Te": [[4.232, 12.329, 10.282], [13.873, 6.051, 3.914], [7.008, 6.604, 8.021], [7.812, 0.42, 13.186], [11.252, 11.21, 12.823], [9.68, 3.82, 13.547], [8.534, 2.514, 5.533], [8.146, 11.332, 3.088], [7.369, 10.801, 7.0], [1.071, 4.44, 13.022], [6.751, 2.475, 9.284], [9.889, 0.439, 1.866], [4.838, 3.7, 5.727], [6.849, 6.004, 12.256], [5.939, 0.65, 2.996], [1.807, 9.838, 3.274], [2.478, 6.437, 7.013], [13.549, 2.782, 1.366], [13.161, 12.502, 2.399], [9.876, 8.418, 0.259], [7.153, 10.367, 11.504], [11.735, 9.206, 4.462], [13.553, 7.678, 0.228], [4.691, 3.27, 12.725], [12.859, 0.508, 12.528], [8.5, 13.179, 9.419], [3.515, 10.548, 7.058], [3.788, 7.532, 10.175], [2.684, 13.613, 3.956], [2.686, 3.554, 2.2], [6.569, 4.555, 2.383], [6.509, 8.392, 1.442], [3.044, 7.471, 0.117], [5.223, 14.048, 7.243], [5.515, 8.165, 4.949], [2.475, 0.41, 0.069], [9.91, 5.74, 3.388], [5.205, 12.018, 0.213], [1.229, 11.087, 13.176]]}}, "notes_on_the_results": {"why_null": "Values of youngs_modulus_gpa, bulk_modulus_gpa and shear_modulus_gpa that aren't known to be sound are left out."}, "run_times": ["melt and quench on a learned NEP in LAMMPS, and an anneal on PET-MAD-S 1.6, 6 runs (100 atoms): 1,394 to 1,851 s each on 4 vCPUs (AMD EPYC).", "r²SCAN+rVV10 relaxation in our DFT code, 6 runs (100 atoms): 51 to 126 s each on 8 vCPUs (AMD EPYC, Intel Xeon).", "r²SCAN optical spectrum and HSE06 levels in our DFT code, 6 runs (100 atoms): 83 to 132 s each on 16 vCPUs (AMD EPYC, Intel Xeon)."]}